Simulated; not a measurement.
{"formula": "Mg2HgCdS4", "space_group": "I-42m", "property": "self-trapping of a carrier as a small polaron", "of": {"carrier": "electron"}, "method": {"name": "r²SCAN supercell at one k-point, searched from several distortions in PBEsol, with the carrier's self-interaction avoided by taking its energy from an orbital of the distorted, neutral cell and its forces from a run with a twentieth of it, and corrected for the cell's size", "program": "VASP 6.6.1, with our DFT code for the permittivities, and pydefect 0.10.1 for the correction", "known_error": "In 34 cases in oxides and halides, of which only three were free holes, it agreed with measurement on whether a carrier traps itself."}, "notes": ["The supercell has 48 atoms, and its images lie 10.8 Å apart. In that cell, at one mean-value k-point, away from Γ, VASP relaxed one starting distortion with PBEsol, and then with r²SCAN the lowest that stayed localised. In r²SCAN, at that k-point, the undistorted cell's lowest empty orbital is 56% on S, 29% on Hg and 10% on Cd, counting only what lies within spheres about the atoms, which would miss much of it if it is s-like. The electron's level is the energy of the lowest empty orbital of the distorted, neutral cell.", "A starting distortion around a single atom was calculated for Hg, and for no other element.", "The values leave out spin–orbit coupling.", "The remaining notes are on the crystal's structure and ground state.", "The gap in r²SCAN is typically 20 to 30% too narrow, by our tests."], "values": {"trapping_energy_eV": 0.0}, "structure": {"cell": {"a": 5.799, "c": 11.475}, "sites": [["Mg", "4d", 0, 0.5, 0.25], ["Hg", "2a", 0, 0, 0], ["Cd", "2b", 0, 0, 0.5], ["S", "8i", 0.2479, 0.2479, 0.3673]], "relaxed_in": "r²SCAN", "starting_structure": "a calculated one from the Alexandria database"}, "ground_state": {"method": "r²SCAN", "program": "our DFT code", "energy_above_hull_meV_per_atom": 27, "magnetic_order": "none"}, "notes_on_the_results": {"notes": ["A localised electron is only metastable, and costs 0.59 eV more than a free one at the conduction-band bottom. So the trapping energy is given as 0. Its level lies 0.04 eV below that edge, and the distortion costs 0.63 eV.", "40% of its orbital is on one Hg, with 44% in all on four S nearby. The Hg's 4 bonds to S, of 2.57 Å, lengthen by 0.17 Å.", "These energies already include pydefect's correction for the cell's small size, mostly for the ions' polarisation beyond it. It lowers the electron's energy by 0.15 eV and deepens its level by 0.32 eV, but those parts depend on the supercell, and only the totals belong to the crystal. The correction uses a high-frequency permittivity of 4.9 to 5.1 by axis, and a static permittivity of 8.8 to 9.6 by axis."]}, "run_times": {"this_property": ["Our DFT code, r²SCAN single point (8 atoms, 75 k-points): 7 s on 4 vCPUs (AMD EPYC).", "Our DFT code, r²SCAN DFPT Γ-point phonons, permittivity and Born charges with their ground state (8 atoms, 75 k-points, further k-points of its own for the field's response): 22 s on 16 vCPUs (AMD EPYC).", "pydefect, finite-size charge corrections, 2 runs: 4 to 6 s each on 4 vCPUs (AMD EPYC)."]}}